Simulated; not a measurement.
{"molecule": "NH2OH", "what": "The cross section and rate for the ionisation of hydroxylamine by electrons, with its polarisability, in the gas", "formula": "H3NO", "smiles": "ON", "about": "Each species is calculated as one molecule in vacuum, in its lowest form found. Molecules are chosen to fill series, and some have never been made.", "series": ["The ions of the compounds HOX, in the gas"], "method": {"structure": "The lowest form found of the neutral, a singlet, from starts that the learned potential OrbMol-v2 proposed. It was relaxed in ωB97X-D3(BJ), in PySCF.", "cross_section": "The binary-encounter-Bethe (BEB) model of Kim and Rudd (Phys. Rev. A 50, 3954), a formula with no fitted constant, on the binding and kinetic energies of Hartree–Fock orbitals from PySCF 2.15.1. Those are in def2-TZVP. The level with the largest share (100%) of the orbital that ωB97X-D3(BJ)'s ion lacks is moved to ωB97M-V's vertical ionisation energy, as is any that lies above that, and the others keep Hartree–Fock's energies, which are often too deep. The rates depend strongly on those levels, so they're rougher than the peak. It's the total over all the ions that a collision gives, but leaves out excitation followed by autoionisation. Orbitals of like energies are listed together.", "on_G₀W₀'s_levels": "The same sum, on ωB97X-D3(BJ)'s orbitals in that basis, with their binding energies from PySCF's G₀W₀ (density-fitted, by analytic continuation), and with no level moved. Each estimates a band of the photoelectron spectrum, without spin–orbit coupling, though beyond about 20 eV a real band often breaks up into satellites. Levels that DFT puts deeper than 40 eV only keep DFT's energies, and are marked so. A level's make-up is Löwdin's, in the free atoms' orbitals.", "dipole_and_polarisability": "ωB97M-V without its VV10 term, in PySCF, with all electrons in x2c-TZVPPall and diffuse functions. The polarisability is the electronic part alone, from the dipole in small static fields."}, "checks_against_measurements": ["On 13 measured peak cross sections of main-group molecules (etchants, CO2 and halides of Si, Ga, Ge and Sn), BEB on Hartree–Fock's levels is off by a mean of 1.54 Å² (20.6%), and it misses the limits that were set beforehand (20% in values, 50% in their differences, and 85% of those with the right sign). Its mean signed error is -9.8%, and its largest is 3.71 Å². Its differences between related molecules are 38% off, and 10 of the 11 that are clearly not zero have the right sign. On those 13, BEB on G₀W₀'s levels is off by 22.7%, and misses the limits too. On 7 more (alcohols, oxides of nitrogen and C2H2), which are too few to judge, the two are off by 12.5% and 20.6%, or 16.1% and 19.5% with a rough value for SiMe4.", "The rates, and the cross sections away from the peak, aren't checked.", "On 240 measured photoelectron bands up to 20 eV, of 50 small closed-shell molecules with no metal (matched in order), G₀W₀ is off by a mean of 0.24 eV (1.6%) and at most 1.0 eV, which passes the limit of 3% that was set beforehand. On 58 measured first bands of closed shells, many with heavy atoms, G₀W₀ is off by a mean of 0.15 eV (1.3%) and at most 0.5 eV, which passes the limit of 3% that was set beforehand. Radicals' aren't checked.", "On 16 measured polarisabilities (of hydrides, halides, three metallocenes and OsO4), ωB97M-V is off by a mean of 0.31 Å³ (3.6%), which passes the limit of 6% that was set beforehand, as do its trends. Its mean signed error is -2.2%, and its largest is 0.93 Å³. Its differences between related molecules are 11% off, and 23 of the 23 that are clearly not zero have the right sign."], "vertical_ionisation_energy_eV": {"ωB97M-V": 10.62, "PBE0-D3(BJ)": 10.51, "r²SCAN-D4": 10.39, "B2GP-PLYP-D3(BJ)": 10.61, "CCSD(T)": 10.68}, "Hartree–Fock_orbitals_[binding_eV,kinetic_eV,electrons]": [[11.6, 53.1, 2, "moved to the ionisation energy"], [13.1, 62.2, 2], [16.9, 52.7, 2], [18.4, 52.6, 2], [18.8, 39.0, 2], [29.3, 57.9, 2], [38.0, 66.8, 2], [424.6, 602.1, 2], [560.1, 794.5, 2]], "BEB_cross_section_Å²": {"12 eV": 0.115, "15 eV": 0.454, "20 eV": 1.17, "30 eV": 2.55, "50 eV": 3.91, "70 eV": 4.37, "100 eV": 4.45, "200 eV": 3.77, "500 eV": 2.33, "1000 eV": 1.44}, "its_peak": {"eV": 90, "Å²": 4.46}, "BEB_rate_coefficient_for_Maxwellian_electrons_m³_per_s": {"kT = 2 eV": {"value": 6.8e-17, "with_the_methods'_highest_and_lowest_ionisation_energies": [6.6e-17, 7.7e-17]}, "kT = 3 eV": {"value": 6.1e-16, "with_the_methods'_highest_and_lowest_ionisation_energies": [6e-16, 6.6e-16]}, "kT = 5 eV": {"value": 4.4e-15, "with_the_methods'_highest_and_lowest_ionisation_energies": [4.3e-15, 4.6e-15]}, "kT = 10 eV": {"value": 2.5e-14, "with_the_methods'_highest_and_lowest_ionisation_energies": [2.5e-14, 2.6e-14]}}, "on_G₀W₀'s_levels": {"G₀W₀_levels_[binding_eV,kinetic_eV,electrons,make-up]": [[10.7, 54.1, 2, "69% N 2p"], [11.8, 63.6, 2, "87% O 2p"], [15.8, 55.7, 2, "55% O 2p, 29% N 2p"], [17.5, 53.3, 2, "54% O 2p, 24% N 2p"], [17.7, 38.5, 2, "59% N 2p, 26% H 1s"], [26.4, 59.0, 2, "39% N 2s, 26% H 1s"], [33.2, 66.9, 2, "55% O 2s"], [393.1, 601.5, 2, "100% N 1s", "DFT's"], [523.5, 793.9, 2, "100% O 1s", "DFT's"]], "BEB_cross_section_Å²": {"12 eV": 0.112, "15 eV": 0.532, "20 eV": 1.38, "30 eV": 2.86, "50 eV": 4.31, "70 eV": 4.77, "100 eV": 4.83, "200 eV": 4.07, "500 eV": 2.5, "1000 eV": 1.54}, "its_peak": {"eV": 88, "Å²": 4.86}, "BEB_rate_coefficient_for_Maxwellian_electrons_m³_per_s": {"kT = 2 eV": 7.8e-17, "kT = 3 eV": 7.1e-16, "kT = 5 eV": 5e-15, "kT = 10 eV": 2.9e-14}, "agreement": "Its first level, at 10.73 eV, is 1% above ωB97M-V's vertical ionisation energy. Its peak is 9% above that on Hartree–Fock's levels, and its rate at kT = 3 eV is 16% above theirs."}, "in_ωB97M-V": {"dipole_moment_D": 0.58, "mean_polarisability_Å³": 2.75}, "atoms_in_ωB97X-D3(BJ)_Å": "O 0.000 0.000 0.000; N -1.075 0.648 0.682; H 0.759 0.202 0.555; H -1.754 -0.090 0.845; H -1.485 1.263 -0.016", "run_times": ["ωB97X-D3(BJ) relaxations of a neutral species, with its vibrations, and its single points in four functionals and with spin–orbit coupling, and its ions at that structure, its Hartree–Fock orbitals and its dipole in small fields, in PySCF (5 atoms): 40 s on 4 vCPUs (AMD EPYC).", "ωB97X-D3(BJ) single points of a neutral and its cation, with the neutral's Hartree–Fock orbitals and G0W0 levels, in PySCF (5 atoms): 11 s on 4 vCPUs (AMD EPYC)."]}